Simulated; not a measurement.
{"material": "amorphous Si₄₈Al₄₃Sc₉ oxide", "family": "silicate, aluminate and oxynitride glasses", "design": {"Al": 43, "Mg": 0, "Sr": 0, "La": 0, "Y": 0, "Sc": 9, "Ta": 0, "Ti": 0, "nitrogen": 0}, "nominal_atomic_percent": {"Si": 17.52, "Al": 15.69, "Sc": 3.29, "O": 63.5}, "method": "A learned potential (a NEP fitted to r²SCAN) cooled 16 melts of about 400 atoms from 3698 K at 7 K/ps in LAMMPS. Anions were kept from pairing in the melts, and any percentage of N in the name is of the anions. The densities and neighbours are the potential's, at 300 K, over the 16 that stayed amorphous. The mean coordination counts the anions around a cation, which lie within 2.4 Å of Al, 2.75 Å of Sc and 2.1 Å of Si. The neighbours are counted in the same way. The rest are means over small cells, which the potential quenched faster. r²SCAN in the DFT code relaxed the atoms without spin, in a cell whose volume the potential had set, and HSE06 was run on the result. A gap lies between a cell's highest filled and lowest empty levels at Γ, so tail and defect states count. The formation energy is from the elements' crystals and O₂ and N₂ molecules, with no correction. The quench is many orders of magnitude faster than any real melt's, and the glass has no hydrogen or pores, so a deposited film may be denser or lighter. This composition may crystallise or unmix when it is really melted.", "check_against_measurements": {"summary": "This method's density was compared with 56 measurements on bulk silicate, aluminate and oxynitride glasses, of which 23 were new after the potential's last refit. It was 4% low on average and 11% low at worst, in the only glass with Ta, and a change between two glasses was off by 3.7% (root mean square). Only one glass had Ti, and every one with nitrogen also had Mg, Sr, Sc, Y or La. The number density is the same quantity over the known mean mass, so it has the same errors. No deposited film was compared, and nor was any gap, formation energy or coordination number.", "properties": {"density": {"bar": "met", "least_change_taken_as_resolved": "8%"}, "number density": {"bar": "met", "least_change_taken_as_resolved": "8%"}}}, "density_g_per_cm3": {"mean": 2.58, "standard_error": 0.009}, "atoms_per_nm3": {"mean": 74.73, "standard_error": 0.259}, "mean_coordination": {"mean": 4.258, "standard_error": 0.007}, "formation_energy_ev_per_atom": {"mean": -3.042, "standard_error": 0.006}, "r2scan_gap_ev": {"mean": 4.59, "standard_error": 0.11}, "hse06_gap_ev": {"mean": 5.843, "standard_error": 0.096}, "each_glass_density_g_per_cm3": [2.576, 2.6, 2.565, 2.567, 2.527, 2.649, 2.606, 2.549, 2.571, 2.598, 2.603, 2.569, 2.587, 2.609, 2.607, 2.496], "neighbours": {"Al": {"O": {"number": 4.25, "distance_angstrom": 1.803}}, "Sc": {"O": {"number": 5.657, "distance_angstrom": 2.177}}, "Si": {"O": {"number": 4.004, "distance_angstrom": 1.63}}}, "small_cells": {"asked": 6, "relaxed": 6, "with_hse06": 6, "whose_relaxation_ended_early": 0, "with_crystalline_order": 0}, "run_times": ["a learned potential's quench at 7 K/ps in LAMMPS, 4 melts to a run, 4 runs (400 atoms): 2,772 to 3,060 s each on 4 vCPUs (AMD EPYC, Intel Xeon).", "a learned potential's quench of 6 small cells in LAMMPS (82 atoms): 163 s on 4 vCPUs (AMD EPYC).", "r²SCAN relaxation, 6 runs (77 to 82 atoms): 18 to 94 s each on 16 vCPUs (AMD EPYC, Intel Xeon).", "r²SCAN single point, 6 runs (77 to 82 atoms): 5 to 11 s each on 16 vCPUs (AMD EPYC, Intel Xeon).", "HSE06 single point, 6 runs (77 to 82 atoms): 12 to 25 s each on 16 vCPUs (AMD EPYC, Intel Xeon)."]}